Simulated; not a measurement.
{"formula": "C19H14N2", "space_group": "P-1", "property": "band gap under pressure", "method": {"name": "r²SCAN+rVV10, from cells of slightly less and more volume with the shape and atoms relaxed, at 0 K", "program": "dft", "known_error": "In our tests of r²SCAN on nine mostly stiff crystals without moments, the gap's dE/d ln V was on average 1.0 eV from the measured one and its dE/dP 7 meV per GPa, though a soft crystal's error per GPa can be many times that."}, "notes": ["Its molecules, chains or layers are only weakly bound to one another, so the modulus, and any slope per GPa, is rough.", "The remaining notes are on the crystal's structure and ground state.", "In a crystal of molecules, the gap in r²SCAN+rVV10 was typically 35 to 45% narrower than by G₀W₀ in our tests."], "structure": {"cell": {"a": 7.908, "b": 9.691, "c": 9.774, "alpha": 63.08, "beta": 84.7, "gamma": 86.44}, "sites": [["C", "2i", 0.0127, 0.3007, 0.2187], ["C", "2i", 0.0595, 0.8099, 0.1694], ["C", "2i", 0.0612, 0.7458, 0.3295], ["C", "2i", 0.0778, 0.1576, 0.3212], ["C", "2i", 0.0832, 0.2034, 0.8953], ["C", "2i", 0.082, 0.329, 0.5763], ["C", "2i", 0.1133, 0.4303, 0.1591], ["C", "2i", 0.2095, 0.7531, 0.3976], ["C", "2i", 0.2239, 0.3415, 0.6424], ["C", "2i", 0.2262, 0.2801, 0.8024], ["C", "2i", 0.2418, 0.1467, 0.3668], ["C", "2i", 0.2795, 0.4202, 0.2016], ["C", "2i", 0.3414, 0.2771, 0.3087], ["C", "2i", 0.3584, 0.93, 0.7868], ["C", "2i", 0.3774, 0.2951, 0.8715], ["C", "2i", 0.3849, 0.5597, 0.1316], ["C", "2i", 0.4247, 0.8045, 0.931], ["C", "2i", 0.4304, 0.1765, 0.0089], ["C", "2i", 0.4727, 0.429, 0.8], ["H", "2i", 0.0008, 0.0554, 0.3657], ["H", "2i", 0.0645, 0.5416, 0.0787], ["H", "2i", 0.0818, 0.1585, 1.0191], ["H", "2i", 0.0805, 0.3763, 0.4527], ["H", "2i", 0.1153, 0.6887, 0.8173], ["H", "2i", 0.1711, 0.8662, 0.0972], ["H", "2i", 0.2359, 0.9753, 0.813], ["H", "2i", 0.2934, 0.0357, 0.4462], ["H", "2i", 0.3359, 0.3963, 0.5693], ["H", "2i", 0.3357, 0.8832, 0.7076], ["H", "2i", 0.3618, 0.0694, 0.0685], ["H", "2i", 0.4452, 0.0261, 0.7291], ["H", "2i", 0.4347, 0.5237, 0.6936], ["H", "2i", 0.4683, 0.2661, 0.3459], ["N", "2i", 0.3308, 0.7569, 0.4537], ["N", "2i", 0.3355, 0.6749, -0.0006]], "relaxed_in": "r²SCAN+rVV10", "starting_structure": "a measured one from the Crystallography Open Database"}, "values": {"gap_slope_with_pressure_meV_per_GPa": -133, "gap_slope_with_log_volume_eV": 1.53, "least_direct_gap_slope_with_log_volume_eV": 1.57, "hydrostatic_bulk_modulus_GPa": 11.5}, "ground_state": {"method": "r²SCAN+rVV10", "program": "dft", "energy_above_hull_meV_per_atom": 187, "band_gap_eV": 2.76, "magnetic_order": "none"}, "notes_on_the_results": {"notes": ["With 2% less and more volume (steps of 0.02 in ln V), and the shape and atoms relaxed, the pressure changes by +0.25 and −0.21 GPa, which is a bulk modulus of 11.5 GPa. Each 1% of volume changes a by 0.38%, b by 0.30% and c by 0.32%, and the angles too.", "The r²SCAN+rVV10 gap changes by −31 meV when squeezed and by +30 meV when stretched, so dE/d ln V is 1.53 eV and dE/dP is −132.6 meV per GPa.", "The least direct gap changes by −32 meV when squeezed and by +31 meV when stretched, so its dE/d ln V is 1.57 eV and its dE/dP is −136.4 meV per GPa.", "The remaining notes are on the crystal's structure and ground state.", "Its volume ends 5% smaller than in the measured structure from which it began. The calculation leaves out thermal and zero-point expansion."]}, "run_times": {"this_property": ["r²SCAN+rVV10 relaxation in a fixed cell, 11 runs (70 atoms, 64 k-points): from 22 s (1 step) to 2.6 min (10 steps) on 16 vCPUs, summing to 12 min.", "r²SCAN+rVV10 single point with band energies, 3 runs (70 atoms, bands at 65 k-points): from 13 s (18 k-points) to 14 s (3×3×3 k-mesh) on 16 vCPUs (AMD EPYC), summing to 40 s.", "Together these used 3.4 vCPU-hours."]}}